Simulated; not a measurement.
{"formula": "Cu2Ga2TeS3", "space_group": "C2", "property": "point defect", "of": {"defect": "Mg on Cu's site"}, "method": {"name": "r²SCAN supercell at one k-point, searched from several starting structures in PBEsol, corrected for its size, and set against HSE06's band edges", "program": "VASP 6.6.1, with our DFT code for the band edges and the permittivity, and pydefect 0.10.1 for the correction"}, "notes": ["Charges from +1 to −1 were calculated, in a supercell of 48 atoms whose images lie 10.3 Å apart. There, at one mean-value k-point, away from Γ, VASP relaxed eleven defect structures with PBEsol, and then, with r²SCAN, the best at each charge that the defect held. A relaxation stops, often at its first step in the second functional, once it is predicted to gain under 4 meV more in the first or 8 meV in the second, and that gain is counted. One that runs out of steps may have up to 50 meV left. The size correction (after Kumagai and Oba) uses a static permittivity of 10.7 to 11.6 by axis.", "The remaining notes are on the crystal's structure and ground state.", "r²SCAN puts Cu's and Ag's filled d levels too high, so such a compound's gap is typically 0.6 to 1.1 eV too narrow, and can close."], "caution": "Some of these results are doubtful; see the notes after them.", "values": {"host_band_gap_eV": 1.77, "stable_charges": [1, -1], "further_charges_may_be_stable": true, "transition_levels": [{"charges": "+1/-1", "above_valence_band_eV": 1.69, "below_conduction_band_eV": 0.08}], "formation_energy_with_fermi_level_at_valence_band_top_eV": {"+1": -0.23, "-1": 3.14}, "formation_energy_with_fermi_level_in_mid_gap_eV": 0.66, "growth_for_these_energies": {"favours_the_defect": "most", "chemical_potentials_from_elements_at_0_K_eV": {"Mg": -2.14, "Cu": -0.01}, "in_equilibrium_with": ["the phases into which the crystal would decompose, in its place", "solid CuGaS₂ from the Materials Project", "solid CuGaTe₂ from the Materials Project", "solid GaTe from the Materials Project", "solid MgS from the Materials Project"]}}, "structure": {"cell": {"a": 12.141, "b": 5.484, "c": 5.513, "beta": 116.31}, "sites": [["Cu", "4c", 0.1382, 0, 0.8629], ["Ga", "4c", 0.1301, 0.5417, 0.3961], ["Te", "2a", 0, 0.2593, 0], ["S", "2b", 0, 0.78, 0.5], ["S", "4c", 0.25, 0.2769, 0.746]], "relaxed_in": "r²SCAN", "starting_structure": "a calculated one from the Open Quantum Materials Database"}, "ground_state": {"method": "r²SCAN", "program": "our DFT code", "energy_above_hull_meV_per_atom": 42, "magnetic_order": "none"}, "notes_on_the_results": {"notes": ["Aligned by the mean electrostatic potential, HSE06's valence-band top lies 0.63 eV below r²SCAN's, and its conduction-band bottom 0.17 eV above r²SCAN's, whose gap is 0.98 eV with the supercell's settings. These values leave out spin–orbit coupling, which narrows the ground state's gap by 0.02 eV. Unless it is said below, a deep level stays put while those edges move, so its depth changes by that edge's shift.", "The level (+1/−1) takes more than one electron at once, but there the charge 0 lies 0.07 eV higher by a hydrogen-like estimate, so near that a negative U isn't shown.", "At a charge of +1, it has 3 S at 2.43 Å and 1 Te at 2.69 Å, where Cu had 3 S at 2.31 Å and 1 Te at 2.56 Å. At a charge of −1, it has 3 S at 2.45 to 2.52 Å, 1 Ga at 2.64 Å and 1 Te at 2.84 Å, where Cu had 3 S at 2.31 Å and 1 Te at 2.56 Å, and lies 0.4 Å off the site, and one Ga atom has moved 0.7 Å towards the defect's site.", "These energies put the crystal 42 meV per atom above its competing phases of other formulas, so it is taken as level with them, which narrows the chemical potentials' range or fixes them.", "With the Fermi level less than 0.23 eV above the valence-band top its energy is below zero, so it would form until it had pushed the Fermi level back.", "The level (+1/−1) lies so near the conduction-band bottom that the charge −1 may not be stable. This Mg has its usual valence at a charge of +1, so at −1 the last electrons may be trapped on the host's atoms beside it, or lie in its own 3s shell. Only the nearest neighbours are listed, so longer bonds may be left out."], "on_the_method": {"known_error": "Twenty donors' levels were 0.15 eV from measured ones on average, but the seven deeper than 0.1 eV were 0.4 off and the worst 1.4; formation energies were 0.5 eV off for Schottky and Frenkel pairs, nearly all in halides, and a like calculation of neutral oxygen vacancies was 0.8 eV off."}}, "run_times": {"this_property": ["Our DFT code, r²SCAN single point (8 atoms, 60 k-points): 8 s on 4 vCPUs (AMD EPYC).", "Our DFT code, HSE06 single point with band energies (8 atoms, 5×5×5 k-mesh, bands at 3 k-points): 2.5 min on 16 vCPUs (AMD EPYC).", "Our DFT code, r²SCAN single point with band energies (8 atoms, 128 k-points, bands at 4 k-points): 13 s on 4 vCPUs (AMD EPYC).", "Our DFT code, r²SCAN DFPT Γ-point phonons, permittivity and Born charges with their ground state (8 atoms, 128 k-points, 432-point k-mesh for the density and further k-points of its own for the field's response): 2.4 min on 16 vCPUs (AMD EPYC).", "pydefect, finite-size charge corrections, 14 runs: 2 to 3 s each on 4 vCPUs (AMD EPYC), summing to 30 s.", "Its runs, timed or not, include those on the perfect crystal, and any on an element, but not those behind its hull of competing phases."]}}